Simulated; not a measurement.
{"formula": "Y3RuN", "space_group": "Cmcm", "property": "electric field gradients and quadrupole couplings", "method": {"name": "r²SCAN", "program": "dft", "known_error": "In our tests on 74 crystals, none a known magnet or with a U, 83 quadrupole couplings lay typically 10% from the measured ones, but small ones can be far off, and in four salts with nearly degenerate d orbitals Fe's Mössbauer splittings were mostly 1.6 to 3 times too large."}, "notes": ["The gradients are for atoms at rest. Vzz is the tensor's principal value of largest size. A coupling is the size of eQVzz/h, for the isotope's tabulated quadrupole moment Q (Stone, IAEA, INDC(NDS)-0833, 2021). A site's number counts its element's sites in the structure's order.", "The gradients are those of the magnetic state, whose order, uneven filling of the orbitals or slight distortion can give a site a gradient or an asymmetry that the structure's symmetry forbids. Where it makes a site's atoms differ, the largest is given. An NQR line leaves out the hyperfine field of that order, which would split it."], "caution": "Some of these results are doubtful; see the notes after them.", "values": {"sites": {"Y1": {"Vzz_1e21_V_per_m2": -13.2, "asymmetry": 0.16}, "Y2": {"Vzz_1e21_V_per_m2": 8.51, "asymmetry": 0.79}, "Ru": {"Vzz_1e21_V_per_m2": -4.82, "asymmetry": 0.08, "isotope": "101Ru", "quadrupole_coupling_size_MHz": 53.7, "highest_NQR_line_MHz": 16.1}, "N": {"Vzz_1e21_V_per_m2": -1.04, "asymmetry": 0.83, "Vzz_axis": "towards a neighbouring Y", "isotope": "14N", "quadrupole_coupling_size_MHz": 0.515, "highest_NQR_line_MHz": 0.492}}}, "structure": {"cell": {"a": 3.548, "b": 12.484, "c": 9.083}, "sites": [["Y", "4c", 0, 0.0612, 0.25], ["Y", "8f", 0, 0.3683, 0.0545], ["Ru", "4c", 0, 0.7361, 0.25], ["N", "4a", 0, 0, 0]], "relaxed_in": "r²SCAN", "starting_structure": "a calculated one from the Alexandria database"}, "ground_state": {"method": "r²SCAN", "program": "dft", "energy_above_hull_meV_per_atom": 112, "magnetic_order": "ferromagnetic", "kind_of_order_is_decided_in_this_method": false}, "notes_on_the_results": {"notes": ["By Löwdin's projections, N's p orbital along the axis of Vzz holds 1.44 electrons, and the two across it 1.41 each on average. These counts move charge from anions to cations, so they compare only between sites with like neighbours, and to about 0.03 electron. In our tests an imbalance of under 0.2 electron followed the gradient poorly.", "At Y1, Y2 and Ru, a coarser mesh of k-points may change the gradient by up to a quarter, or by 0.04 × 10²¹ V/m² where it is small.", "Where the asymmetry is near 1, Vzz's sign and axis say little.", "The remaining notes are on the crystal's structure and ground state.", "The magnetic order is undecided, since a rougher run with opposed spins, which are slight within the atomic spheres, ended near or below parallel spins and wasn't followed up. DFT often gives a metal weak moments that the real one lacks, so this one's may not be real."]}, "run_times": {"this_property": ["r²SCAN single point with electric field gradients, 2 runs (10 atoms, spin-polarised): 80 s (960 k-points) and 3.0 min (2,100 k-points) on 16 vCPUs (Intel Xeon).", "r²SCAN single point (10 atoms, 432 k-points, spin-polarised): 19 s on 16 vCPUs (AMD EPYC).", "Together these used 74 vCPU-minutes."]}}